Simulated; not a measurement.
{"formula": "BaAgP", "space_group": "P6_3/mmc", "property": "refractive index and optical absorption", "method": {"name": "r²SCAN+rVV10 by independent particles, moved to HSE06's gap, without excitons, local fields, phonons or spin–orbit coupling", "program": "dft", "known_error": "In our tests on 54 crystals with direct gaps over 1.2 eV, it missed the refractive index measured below the gap by 3% on average, while Abbe numbers were about a quarter too high, and absorption near the edge was often only half the measured."}, "notes": ["The onsets share the error of HSE06's gap. In our tests on 80 compounds of Cu or Ag, HSE06 missed the measured gap by 0.35 eV on average, and was usually too narrow."], "caution": "Some of these results are doubtful; see the notes after them.", "structure": {"cell": {"a": 4.483, "c": 8.865}, "sites": [["Ba", "2a", 0, 0, 0], ["Ag", "2c", "1/3", "2/3", 0.25], ["P", "2d", "1/3", "2/3", 0.75]], "relaxed_in": "r²SCAN+rVV10", "starting_structure": "a measured one from the Crystallography Open Database"}, "values": {"refractive_index_at_long_wavelengths": 3.2, "electronic_permittivity": 10.2, "refractive_index_at_589_nm": 4.07, "refractive_index_at_589_nm_by_polarisation": {"across c": 4.36, "along c": 3.46}, "birefringence_at_long_wavelengths": 0.505, "birefringence_at_589_nm": 0.897, "abbe_number": null, "onset_of_direct_absorption_at_1_per_μm_eV": 1.22, "onset_above_band_gap_eV": 0.47, "onset_of_direct_absorption_at_10_per_μm_eV": 2.05, "direct_absorption_at_589_nm_per_μm": 11, "efficiency_of_an_ideal_solar_cell_0.5_μm_thick_by_direct_absorption_percent": 16.0}, "ground_state": {"method": "r²SCAN+rVV10", "program": "dft", "energy_above_hull_meV_per_atom": 0, "magnetic_order": "none"}, "notes_on_the_results": {"notes": ["Every transition is moved up by 0.35 eV, which makes the least direct gap 1.18 eV, as in HSE06. The band gap in HSE06 is 0.75 eV, and without phonons nothing is absorbed between the two.", "The transition across r²SCAN+rVV10's least direct gap, at Γ, is allowed: its Kane energy 2|p|²/m is 6.7 eV, as a mean over polarisations (10 across c and 0.00 along c). That is summed over the 2 transitions within about 0.03 eV of the lowest.", "Some polarisation reaches 1 per μm at 1.20 eV, and at 2.04 eV all of them do, a spread of 0.84 eV. By axis, it is first reached at 1.20 eV across c and 2.04 eV along c.", "Up to 8 eV, the mean ε₂, smoothed, has peaks of 17 at 2.8 eV and 9.7 at 4.4 eV.", "Light of 589 nm lies above the direct gap, so the index there is the real part of a complex one, which we haven't tested and which can change fast with the wavelength. The mean index rises by 0.1701 from 656 to 486 nm, for an Abbe number of 18.1, which doesn't count, since the crystal absorbs at or near those wavelengths.", "Sunlight (AM1.5G) offers 57.9 mA/cm² above the band gap of 0.75 eV, of which a film 500 nm thick on a mirror, with no reflection at its front, absorbs 38.2. With only the radiative loss of a perfect absorber with that gap, a film's efficiency would be 16.0%. That counts only direct absorption. With so indirect a gap a real film also absorbs with a phonon's help, as silicon does, and could be far more efficient.", "The remaining notes are on the crystal's structure and ground state.", "In r²SCAN+rVV10, a gap as narrow as this crystal's is often half the real one, or less."]}, "run_times": {"this_property": ["HSE06 single point (6 atoms, 108 k-points): 12 s on 16 vCPUs (AMD EPYC).", "r²SCAN+rVV10 single point with independent-particle optics, 2 runs (6 atoms, 256 k-points): 8 s (1 k-point for the optics, 20 empty bands) and 1.9 min (39 empty bands) on 4 vCPUs (AMD EPYC).", "Together these used 11 vCPU-minutes."]}}